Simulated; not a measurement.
{"step": "Hf(MeCp)(NH3)* → Hf(NH3)* + (MeCp)*", "abbreviations": {"MeCp": "methylcyclopentadienyl, C6H7"}, "face": "HfN(100)", "about": "Part of a network of reactions for the thermal atomic layer deposition of HfN on itself. The slab was cut from the crystal at rev-vdW-DF2's lattice (a = 4.529 Å), and is 6.9 Å thick, with its lowest 50% of atoms held and Hf and N outermost. In rev-vdW-DF2 it had the lowest surface energy of 6 endings with the film's own formula, of 6 low-index faces that aren't polar, each in its smallest cell. In rev-vdW-DF2's tests of this slab with Cl, CO and an adatom, a finer k-mesh than the energies' moved an energy of adsorption by up to 0.02 eV (1.1%), a wider cell (where the site was the same) by 0.01 eV (0.6%), and more held layers by 0.07 eV (3.0%), where the percentages are of those energies' mean size. Its low work function can bring the program's warning of density in the vacuum, but 7.5 Å more vacuum moved the energies of NH₃, NH₂ and Br by at most 0.001 eV (0.1% of their binding). Vibrations are taken on a rigid slab, so by the reduced mass the stretch of a bond to one of its N, other than H's, can be a quarter or more too low.", "method": "Plane-wave PAW DFT in our DFT code. rev-vdW-DF2 made the structures and vibrations, from starts that learned potentials proposed, and r²SCAN+rVV10, optB88-vdW and RPBE are single points on those structures. optB88-vdW is close kin to rev-vdW-DF2, so their agreement shows little, and RPBE has no dispersion, so it binds large fragments too weakly. A star marks what is adsorbed. Each fragment is alone in its cell on a clean face, where a film that grows is crowded and rough. Energies are electronic, with no zero-point energy unless they say so. The slab is Hf40N40, with its lowest 40 atoms held, in a cell of 1.03 nm² by 25 Å, with a dipole correction. Its k-mesh is 2×2 shifted for structures and 3×3 for energies, which are extrapolated from a Gaussian smearing of 0.2 eV. Each energy had a search for lower electronic states. rev-vdW-DF2's also tested for a magnet, and the other methods have spin only where it found one. Wavenumbers are with the slab held still, so by the reduced mass the stretch of a bond to one of its atoms is too low, by up to about half where that atom is much the lighter. Reactants and products are each at their lowest found, and apart, from runs that aren't among those timed here. Atoms count as bonded within 1.22 times the sum of their covalent radii plus 0.1 Å, and hollows of different stacking aren't told apart.", "search": "The learned potential PET-MAD began 32 scans, and refined the lowest, which it also tried at 24 other places. Another learned potential climbed from 32 copies of the lowest tops. DFT tried 1 of the lowest paths, and a lower one may exist. Moves between sites and conformers are taken to be faster than the step. One calculator jumped between all these structures, which is the likely cause of any warning on its trajectory's energy.", "known_errors": ["Against 15 barriers of small molecules on Ru, Rh, Ir and NiAl, derived from measurements (three are those of functionals that match molecular beams, one of them RPBE), the mean absolute error was 0.41 eV (46% of the mean size) in rev-vdW-DF2, 0.50 (55%) in r²SCAN+rVV10, 0.35 (39%) in optB88-vdW and 0.16 (18%) in RPBE. On average rev-vdW-DF2 put the 7 from the gas 0.56 eV (77%) too low, the 5 splittings on the surface 0.29 eV (31%) too low and the 3 recombinations 0.28 eV (22%) too high. In rev-vdW-DF2, 29 differences between them of over 0.2 eV (0.87 on average) were 58% off, and 86% had the right sign. So rev-vdW-DF2 missed our pass mark (0.2 eV and 25%, with differences under 50% off and 85% right in sign). RPBE met it. Trends between faces are barely tested. No measured case had a halogen, a precursor or a large ligand, or was on Mo or a silicide.", "In all 26 whole reactions that were checked against tabulated enthalpies (of metal halides, carbonyls and RuO₄), all four methods put the way from the gaseous precursor to the film too far uphill, by a mean 1.6 to 1.9 eV a molecule (47% to 57% of the mean size). Their spread doesn't show this error, and how it's shared among the steps is unknown.", "A random 162 steps were searched again on PET-MAD alone, about three times as hard and from another seed. In rev-vdW-DF2 its top was over 0.1 eV lower (about 14% of a typical barrier) in 24, and that much higher in 11. Only 10 of the lower ones were converged saddles that lead to the products, and those were at most 0.5 eV lower.", "As a test of the program alone, VASP made r²SCAN+rVV10 single points on the same structures for 1099 steps of smaller fragments without spin. Its barriers differed from our DFT code's by a mean 0.004 eV (0.6% of their mean size), and by at most 0.03."], "outcome": "The top is a saddle that was converged on DFT's forces, with a negative curvature along its mode. DFT relaxations from its two sides gave the structures before and after it. Those could stop at 0.05 eV/Å, so either may be a shelf and no true minimum. It's the highest point of a path of several stages, not all of which DFT followed.", "top_above_the_reactants_eV": {"rev-vdW-DF2": 1.3, "r²SCAN+rVV10": 1.08, "optB88-vdW": 1.14, "RPBE": 1.44, "range": "0.36 eV, 29% of their mean size (0.22 eV without RPBE)"}, "reaction_energy_eV": {"rev-vdW-DF2": 0.9, "r²SCAN+rVV10": 0.67, "optB88-vdW": 0.76, "RPBE": 0.97, "range": "0.30 eV, 36% of their mean size (0.23 eV without RPBE)", "signs": "agree"}, "rates": {"about": "By transition-state theory, at kT/h over the highest in free energy of the top and the two sides, with no tunnelling, diffusion or count of equivalent paths. Where two fragments meet, a constant is per site, and is to be multiplied by both coverages. The adsorbate's atoms vibrate harmonically on a rigid slab, with imaginary modes and those under 50 cm⁻¹ raised to that, which understates the entropy of what is loosely bound.", "°C": [200, 300, 400], "forward": {"rev-vdW-DF2_zero_point_change_to_the_top_eV": -0.03, "rev-vdW-DF2_prefactor_over_the_top_at_300_°C_per_s": "6.3e+12", "log10_rate_constant_per_s": {"rev-vdW-DF2": [-0.7, 1.7, 3.4], "r²SCAN+rVV10": [1.6, 3.6, 5.0], "optB88-vdW": [1.0, 3.1, 4.6], "RPBE": [-2.2, 0.5, 2.3], "range": [3.8, 3.1, 2.7], "range_without_RPBE": [2.3, 1.9, 1.6]}}, "backward": {"rev-vdW-DF2_zero_point_change_to_the_top_eV": 0.0, "rev-vdW-DF2_prefactor_over_the_top_at_300_°C_per_s": "5.2e+11", "log10_rate_constant_per_s": {"rev-vdW-DF2": [7.5, 8.3, 8.8], "r²SCAN+rVV10": [7.4, 8.1, 8.7], "optB88-vdW": [7.7, 8.4, 8.9], "RPBE": [6.8, 7.6, 8.2], "range": [0.9, 0.8, 0.7], "range_without_RPBE": [0.3, 0.3, 0.2]}}}, "in_rev-vdW-DF2": {"apart": {"Hf(MeCp)(NH3)*": "Hf to 4 Hf and 1 N; C to 1 Hf; H to 1 Hf", "Hf(NH3)*": "Hf to 4 Hf and 1 N", "(MeCp)*": "C to 1 Hf (×2)"}, "along_the_path": {"before": {"eV_against_the_top_on_the_structures_mesh": -1.05, "parting_Hf1–C13_Å": 2.28, "bonded": "Hf to 4 Hf and 1 N; C to 2 Hf (×3); C to 1 Hf (×2)"}, "top": {"eV_against_the_top_on_the_structures_mesh": 0.0, "parting_Hf1–C13_Å": 3.62, "bonded": "Hf to 4 Hf and 1 N; C to 1 Hf (×2)"}, "after": {"eV_against_the_top_on_the_structures_mesh": -0.25, "parting_Hf1–C13_Å": 4.04, "bonded": "Hf to 4 Hf and 1 N; C to 1 Hf (×5)"}}, "at_the_top": {"bonds_to_the_slab_Å": {"Hf1–N(s)": [2.11], "Hf1–Hf(s)": [3.08, 3.08, 3.11, 3.11], "C7–Hf(s)": [2.62], "C9–Hf(s)": [2.63]}, "own_bonds_Å": {"C2–C6": 1.5, "C6–C7": 1.42, "C7–C9": 1.43, "C9–C11": 1.42, "C6–C13": 1.41, "C11–C13": 1.41, "Hf1–N15": 2.38}, "bader_charge_e": -0.37, "bader_charges_e": {"Hf1": 0.47, "C2": -0.01, "C6": -0.07, "C7": -0.18, "C9": -0.18, "C11": -0.14, "C13": -0.1, "N15": -1.13}, "work_function_eV": {"clean": 2.87, "with_it": 2.27}, "d_band_centre_of_the_bonded_atoms_when_clean_eV": 1.44, "moment_of_the_cell_μB": 1.2, "largest_move_of_a_slab_atom_Å": 0.25, "wavenumbers_cm-1": "38 47 54 74 80 81 94 122 134 136 146 171 229 250 297 329 444 503 584 597 619 686 722 755 790 834 918 943 989 1003 1030 1052 1175 1208 1237 1336 1342 1353 1391 1409 1462 1474 1581 1585 2782 2909 2937 3028 3062 3071 3083 3266 3363 3393", "structure_Å": "Hf1 0.00 0.00 2.02; C2 0.47 -5.42 2.91; H3 0.12 -5.59 3.94; H4 0.68 -6.42 2.48; H5 -0.43 -4.99 2.39; C6 1.65 -4.50 2.84; C7 3.01 -4.85 2.62; H8 3.40 -5.87 2.62; C9 3.78 -3.65 2.59; H10 4.87 -3.60 2.61; C11 2.89 -2.57 2.82; H12 3.18 -1.51 2.84; C13 1.59 -3.10 2.99; H14 0.65 -2.55 3.05; N15 0.83 -0.05 4.25; H16 1.32 -0.94 4.44; H17 0.15 0.10 5.01; H18 1.53 0.70 4.32; Hf(s) -2.08 1.03 -0.05; Hf(s) 1.01 2.02 -0.06; Hf(s) 2.02 -1.06 -0.04; Hf(s) -1.05 -2.06 -0.05; N(s) -0.03 -0.01 -0.08; Hf(s) 3.03 -4.07 0.11"}}, "doubts": ["Some of these results are doubtful; see the notes after them."], "notes_on_the_results": {"doubts": ["On a rigid slab the saddle has no imaginary mode, so its lowest one is left out of the rates."]}, "run_times": ["a search for a fragment's poses with the learned potential PET-MAD (98 atoms): 963 s on 16 vCPUs (AMD EPYC).", "a search for a step's saddles with the learned potential PET-MAD (98 atoms): 2,339 s on 16 vCPUs (AMD EPYC).", "rev-vdW-DF2 search for a saddle and its ends in our DFT code, with the learned potential PET-MAD choosing the steps, 2 runs (98 atoms): 710 to 3,959 s each on 16 vCPUs (Intel Xeon).", "rev-vdW-DF2 relaxation of a slab in our DFT code (80 atoms): 41 s on 16 vCPUs (AMD EPYC).", "rev-vdW-DF2 single point on a slab in our DFT code, with a search for lower electronic states, 3 runs (80 to 98 atoms): 50 to 641 s each on 16 vCPUs (AMD EPYC, Intel Xeon).", "r²SCAN+rVV10 single point on a slab in our DFT code, with a search for lower electronic states, 2 runs (80 to 98 atoms): 185 to 770 s each on 16 vCPUs (AMD EPYC).", "optB88-vdW single point on a slab in our DFT code, with a search for lower electronic states, 2 runs (80 to 98 atoms): 68 to 464 s each on 16 vCPUs (AMD EPYC).", "RPBE single point on a slab in our DFT code, with a search for lower electronic states, 2 runs (80 to 98 atoms): 60 to 419 s each on 16 vCPUs (AMD EPYC).", "searches for saddles and their ends with a learned potential, and not DFT (98 atoms): 14 s on one shared H100.", "rev-vdW-DF2 force constants of an adsorbate by finite differences in our DFT code, 3 runs (98 atoms): 2,137 to 2,544 s each on 16 vCPUs (Intel Xeon)."]}